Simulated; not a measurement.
{"formula": "Fe2ZrI8", "space_group": "C2/m", "property": "refractive index and optical absorption", "method": {"name": "r²SCAN+U+rVV10 by independent particles, moved to HSE06's gap, without excitons, local fields, phonons or spin–orbit coupling", "program": "dft", "known_error": "We have no test on magnets, and in our tests on 54 other crystals with direct gaps over 1.2 eV, it missed the refractive index measured below the gap by 3% on average."}, "notes": ["In a magnet one shift for all transitions is crude, and those within an ion's own shell, which colour many such crystals, are missing. Local fields would lower the index and the absorption most for light polarised perpendicular to its chains. If p, d or f levels of I form a band edge, spin–orbit coupling mixes them, which can brighten a weak or forbidden transition, though not one that parity forbids, and can shrink the spread between polarisations.", "Spin–orbit coupling, which is left out, narrows the band gap by an estimated 0.27 eV, and may move the onsets by as much.", "The onsets share the error of HSE06's gap. In our tests on 44 magnetic insulators of 3d metals, HSE06 missed the measured gap, mostly an edge of absorption, by 0.7 eV on average, and was usually too wide.", "The remaining notes are on the crystal's structure and ground state.", "In our tests on five chlorides and bromides, the gap in r²SCAN with a U was up to 1.5 eV too narrow.", "With spin–orbit coupling a gap in r²SCAN+U+rVV10 is usually too narrow, so it needn't be nearer the real one than the gap without.", "r²SCAN+U+rVV10 can choose the wrong magnetic order, or give one to a crystal that really has none."], "caution": "The crystal's structure or ground state is in some doubt; see the notes after the results.", "structure": {"cell": {"a": 13.664, "b": 8.541, "c": 10.236, "beta": 134.02}, "sites": [["Fe", "4i", 0.0135, 0, 0.6674], ["Zr", "2a", 0, 0, 0], ["I", "4i", 0.2136, 0, 0.679], ["I", "4i", 0.2794, 0, 0.3114], ["I", "8j", 0.0385, 0.2493, 0.8425]], "relaxed_in": "r²SCAN+U+rVV10 (U = 2.5 eV on Fe)", "starting_structure": "a calculated one from the Alexandria database"}, "values": {"refractive_index_at_long_wavelengths": 2.23, "electronic_permittivity": 4.98, "refractive_index_at_589_nm": 2.46, "refractive_index_at_589_nm_by_polarisation": {"along b": 2.29, "at 16° from a": 2.52, "at 60° from c": 2.57}, "birefringence_at_long_wavelengths": 0.158, "birefringence_at_589_nm": 0.285, "abbe_number": null, "onset_of_direct_absorption_at_1_per_μm_eV": 2.46, "onset_above_band_gap_eV": 0.12, "onset_of_direct_absorption_at_10_per_μm_eV": 2.87, "direct_absorption_at_589_nm_per_μm": 0, "efficiency_of_an_ideal_solar_cell_0.5_μm_thick_by_direct_absorption_percent": 12.7}, "ground_state": {"method": "r²SCAN+U+rVV10", "program": "dft", "energy_above_hull_meV_per_atom": 51, "magnetic_order": "antiferromagnetic"}, "notes_on_the_results": {"notes": ["Every transition is moved up by 0.59 eV, which makes the least direct gap 2.40 eV, as in HSE06. The band gap in HSE06 is 2.34 eV, and without phonons nothing is absorbed between the two.", "The transition across r²SCAN+U+rVV10's least direct gap is weak: its Kane energy 2|p|²/m is 0.06 eV, as a mean over polarisations. That is summed over the 2 transitions within about 0.03 eV of the lowest. The first transition at that point whose mean Kane energy is 1 eV or more lies 0.58 eV higher.", "Some polarisation reaches 1 per μm at 2.43 eV, and at 2.75 eV all of them do, a spread of 0.33 eV. The first polarisation lies at 17° from c and the last at 54° from a, 63° apart.", "Up to 9 eV, the mean ε₂, smoothed by 0.1 eV, has peaks of 4.8 at 3.1 eV, 3.4 at 5.1 eV and 6.1 at 8.2 eV.", "The mean index rises by 0.3155 from 656 to 486 nm, for an Abbe number of 4.6, which doesn't count, since the crystal absorbs at or near those wavelengths.", "Sunlight (AM1.5G) offers 8.3 mA/cm² above the band gap of 2.34 eV, of which a film 500 nm thick on a mirror, with no reflection at its front, absorbs 6.8 by direct transitions. With only the radiative loss of a perfect absorber with that gap, a film's efficiency would be 12.7%.", "The remaining notes are on the crystal's structure and ground state.", "The crystal's relaxation moved far from the starting structure.", "The ground state's band edges weren't searched for again with spin–orbit coupling, so its gap with that may be too wide."]}, "run_times": {"this_property": ["HSE06 single point with band energies (22 atoms, 9 k-points, bands at 5 k-points, spin-polarised): 78 s on 32 vCPUs (Intel Xeon).", "r²SCAN+U+rVV10 single point with independent-particle optics (22 atoms, 50 k-points, 353 bands, k·p interpolation between the k-points, spin-polarised): 6.7 min on 16 vCPUs (Intel Xeon).", "r²SCAN+U+rVV10 single point with independent-particle optics (22 atoms, 50 k-points, 1 k-point for the optics, 77 empty bands, spin-polarised): 4.7 min on 16 vCPUs (Intel Xeon).", "Together these used 3.7 vCPU-hours."]}}